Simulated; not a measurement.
{"formula": "CuGaSe2", "space_group": "P3m1", "property": "optical response and colour of a metal", "method": {"name": "r²SCAN", "program": "dft", "known_error": "In our tests on 21 metals, its reflectance near 633 nm missed the measured one by 4 percentage points in the median, but by 19 to 28 in copper, TiN and AuAl₂, and in an earlier test by 38 in VN."}, "notes": ["The spectrum is that of independent particles, without local fields or spin–orbit coupling. The free electrons' damping isn't calculated, but taken as 0.1 eV. The transitions between bands are smeared by 0.1 eV, and their lifetimes, which would smooth peaks and dips, are left out.", "A reflectance is a flat surface's at normal incidence, and the colour is that of its mirror reflection in daylight. They and ε are means over polarisations. The film is free-standing and has that mean ε, and the sunlight is AM1.5G. The sphere is far smaller than the wavelength, and a value for a range is a mean over photon energy.", "r²SCAN puts the filled d bands of Cu too high, so any transitions from them begin too low, in a true metal by some tenths of an eV.", "The remaining notes are on the crystal's structure and ground state.", "r²SCAN puts Cu's and Ag's filled d levels too high, so such a compound's gap is typically 0.6 to 1.1 eV too narrow, and can close."], "caution": "Some of these results are doubtful; see the notes after them.", "structure": {"cell": {"a": 3.965, "c": 6.497}, "sites": [["Cu", "1a", 0, 0, 0], ["Ga", "1b", "1/3", "2/3", 0.4552], ["Se", "1a", 0, 0, 0.621], ["Se", "1b", "1/3", "2/3", 0.0953]], "relaxed_in": "r²SCAN", "starting_structure": "a calculated one from the Alexandria database"}, "values": {"unscreened_plasma_energy_of_free_electrons_eV": null, "polarisation_of_plasmon_and_onset": "none, as they are those of the mean ε", "lowest_plasmon_eV": null, "interband_onset_eV": null, "reflectance_percent": {"450 nm": 31, "550 nm": 29, "633 nm": 28, "650 nm": 28}, "permittivity_at_633_nm": {"ε1": 10, "ε2": 3.7}, "interband_ε2": {"0.5 eV": 2.9, "0.75 eV": 2.1, "1 eV": 1.4, "1.25 eV": 1.8, "1.5 eV": 2.1, "2 eV": 3.9, "3 eV": 5.7, "5 eV": 12}, "colour_CIELAB": {"L*": 61, "a*": 1, "b*": -2, "C*": 2}, "sunlight_absorbed_by_an_opaque_piece_percent": 74, "daylight_through_a_10_nm_film_percent": 58, "width_of_hyperbolic_range_eV": 0.02, "absorption_of_a_small_sphere_in_water_um2_per_um3": {"400 to 700 nm": 6.2, "700 to 1350 nm": 1.8}, "mean_interband_ε2_from_800_to_2500_nm": 1.9}, "ground_state": {"method": "r²SCAN", "program": "dft", "energy_above_hull_meV_per_atom": 92, "magnetic_order": "none"}, "notes_on_the_results": {"notes": ["In this method it is a semimetal, whose few free carriers depend on how the Fermi level is smeared. Their plasma energy comes out about 1.1 eV (1.2 across c and 0.9 along c), which is too rough to count as a value, and the plasmon gets none either.", "Up to 8 eV, the mean ε₂ of the transitions between bands has local peaks of 12 at 5.2 eV and 8.2 at 6.5 eV. It is already over 1 at 0.3 eV, the lowest energy that is looked at, so no onset is given.", "At 633 nm, by axis, ε is 8.3 + 1.7i across c and 14 + 7.6i along c. Depending on the polarisation, it reflects 24% across c and 37% along c, a contrast of 13 points.", "The absorption of a small sphere of it in water has no strong, clear peak between 0.5 and 5 eV, but rises to 28 μm² per μm³ by 5 eV. The sphere's plasmon needs ε₁ near −3.5 and a small ε₂.", "From 7.27 eV to 7.75 eV, ε₁ is negative for one polarisation and positive for another, and that is the widest of several such stretches. But to count as hyperbolic it has to be larger in size than ε₂ in both, and no such range is 0.05 eV wide. Within that stretch it comes nearest at 7.44 eV, where ε is −0.69 + 5.9i across c and 1.2 + 5.4i along c.", "The remaining notes are on the crystal's structure and ground state.", "The crystal lies 92 meV per atom above another structure of this formula, a measured one (COD 1563485) in space group I-42d."]}, "run_times": {"this_property": ["r²SCAN single point with independent-particle optics (4 atoms, 847 k-points, 26 empty bands): 41 min on 4 vCPUs (AMD EPYC)."]}}